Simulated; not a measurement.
{"formula": "Ac3Ta2O2N5", "space_group": "I4/mmm", "property": "band gap", "method": {"name": "HSE06, without phonons or spin–orbit coupling, but for the values that name the coupling", "program": "dft", "known_error": "In our tests on 150 semiconductors to which it gave 1 to 4 eV, HSE06 missed the measured gap by 0.3 eV on average, and was up to about 1 eV too narrow in ionic ones."}, "notes": ["The change that spin–orbit coupling makes to the gap is from HSE06 made self-consistent with it.", "Coordinates of k are in the reciprocal axes of the conventional cell."], "values": {"band_gap_eV": 1.28, "gap_type": "indirect", "valence_top_at": "zone-boundary point k = (0.5, 0.5, 0.5)", "conduction_bottom_at": "Γ", "least_direct_gap_eV": 1.5, "least_direct_gap_at": "zone-boundary point k = (0, 0, 1)", "band_gap_with_spin_orbit_eV": 1.26, "least_direct_gap_with_spin_orbit_eV": 1.33}, "structure": {"cell": {"a": 4.109, "c": 21.332}, "sites": [["Ac", "2a", 0, 0, 0], ["Ac", "4e", 0, 0, 0.1813], ["Ta", "4e", 0, 0, 0.4064], ["O", "4e", 0, 0, 0.2995], ["N", "2b", 0, 0, 0.5], ["N", "8g", 0, 0.5, 0.1014]], "relaxed_in": "r²SCAN", "starting_structure": "a calculated one from the Alexandria database"}, "ground_state": {"method": "r²SCAN", "program": "dft", "energy_above_hull_meV_per_atom": 0, "band_gap_eV": 0.8, "band_gap_with_spin_orbit_eV": 0.78, "magnetic_order": "none"}, "run_times": {"this_property": ["HSE06 single point with band energies (12 atoms, 147 k-points, bands at 5 k-points): 30 s on 32 vCPUs (Intel Xeon).", "HSE06 single point with band energies (12 atoms, 25 k-points, bands at 2 k-points): 13 s on 16 vCPUs (Intel Xeon).", "HSE06 single point (12 atoms, 147 k-points): 46 s on 16 vCPUs (Intel Xeon).", "HSE06+SOC single point with band energies (12 atoms, 25 k-points, bands at 2 k-points): 7.2 min on 32 vCPUs (Intel Xeon).", "Together these used 4.4 vCPU-hours."]}}